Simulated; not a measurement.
{"formula": "KC3O3", "space_group": "Fddd", "property": "effective masses", "method": {"name": "r²SCAN without spin–orbit coupling or phonons, as the bare bands' conductivity masses, averaged over each edge's carriers at 300 K", "program": "The DFT code and BoltzTraP2 26.3.1"}, "notes": ["A carrier's mass is the harmonic mean over directions.", "The distance to the next band is the least at one k-point, among the states within 0.1 eV of the edge.", "Coordinates of k are in the reciprocal axes of the conventional cell.", "The remaining notes are on the crystal's structure and ground state.", "The gap in r²SCAN is typically 20 to 30% too narrow, by our tests."], "caution": "Some of these results are doubtful; see the notes after them.", "structure": {"origin_choice": 2, "cell": {"a": 8.412, "b": 12.119, "c": 15.658}, "sites": [["K", "16f", 0.125, 0.2728, 0.125], ["C", "16g", 0.125, 0.125, 0.5305], ["C", "32h", 0.0267, 0.3699, 0.922], ["O", "16g", 0.125, 0.125, 0.4513], ["O", "32h", 0.0953, 0.3613, 0.2891]], "relaxed_in": "r²SCAN", "starting_structure": "a measured one from the Crystallography Open Database"}, "values": {"electron_mass_mₑ": 4.9, "electron_masses_by_direction_mₑ": {"along c": 3.8, "along a": 5.6, "along b": 5.8}, "electron_density_of_states_mass_mₑ": 6.1, "effective_density_of_conduction_states_at_300_K_per_cm3": 3.8e+20, "conduction_bottom_at": "near k = (0, 0.69, 0)", "distance_to_the_next_conduction_band_eV": 0.0, "hole_mass_mₑ": 5.9, "hole_masses_by_direction_mₑ": {"along c": 5.6, "along a": 5.9, "along b": 6.3}, "hole_density_of_states_mass_mₑ": 7.7, "effective_density_of_valence_states_at_300_K_per_cm3": 5.4e+20, "valence_top_at": "near k = (0.47, 0, 0)", "distance_to_the_next_valence_band_eV": 0.0}, "ground_state": {"method": "r²SCAN", "program": "dft", "energy_above_hull_meV_per_atom": 264, "magnetic_order": "none"}, "notes_on_the_results": {"on_the_method": {"known_error": "We have no test on bands as narrow as its electrons' and holes', whose masses depend strongly on the functional, and whose real carriers often hop as small polarons."}}, "run_times": {"this_property": ["r²SCAN single point with band energies, 5 runs (28 atoms, 3×3×3 k-mesh): from 8 s (bands at 33 k-points) to 24 s (bands at 320 k-points) on 16 vCPUs (AMD EPYC), summing to 91 s.", "r²SCAN single point with band energies (28 atoms, 3×3×3 k-mesh, bands at 2 k-points): 9 s on 4 vCPUs (AMD EPYC).", "BoltzTraP2, band interpolation and Boltzmann transport (28 atoms, 8 bands, 366 irreducible k-points): 4 s on 4 vCPUs (Intel Xeon).", "Together these used 25 vCPU-minutes."]}}